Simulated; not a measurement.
{"formula": "MnAl", "space_group": "Pnma", "property": "magnetocrystalline anisotropy and orbital moments", "method": {"name": "r²SCAN with spin–orbit coupling, in the projected form, by second variation, summed by tetrahedra, without the spins' canting", "program": "dft", "known_error": "On 20 ferromagnetic metals in our tests, given their measured structures and orders, it had the measured easy direction for 16 and the anisotropy constant within a factor of two for 10, but another order can reverse its sign. r²SCAN has no unique form for spins that can tilt. On 60 random magnets with small cells, in the DFT code but with smearing, older PAW data and coarser k-meshes, the spin–orbit part in its multicollinear form, which we trust less, differed from the projected form's by a median of 21%, and had the other sign for 6."}, "notes": ["These values belong to the calculated collinear order, which may well not be the real one, and another order would have others.", "The anisotropy field is 2K/M, the magnetic hardness is √(K/μ₀M²), and the bound on the energy product is for a coercivity as large as that field.", "The anisotropy is for 0 K, and includes the dipolar energy. We haven't tested the orbital moments against measurements.", "The remaining notes are on the crystal's structure and ground state.", "r²SCAN can give a metal moments that are too large, or that the real one lacks, and can choose the wrong order.", "r²SCAN's large moments on Mn made several metals' volumes over 5% too large in our tests."], "caution": "The crystal's structure or ground state is in some doubt; see the notes after the results.", "values": {"anisotropy_constant_MJ_per_m3": 0.15, "anisotropy_energy_meV_per_magnetic_atom": 0.026, "easy_axis": "b", "hard_axis": "c", "direction_is_clear_of_the_k_point_error": true, "anisotropy_field_T": 0.29, "magnetic_hardness_parameter": 0.34, "bound_on_the_energy_product_kJ_per_m3": 234, "spin_magnetisation_T": 1.3, "orbital_moments_μB": {"spins along b": {"Mn": 0.016}, "spins along a": {"Mn": 0.014}}}, "measured": ["Measured on MnAl (phase not stated): magnetic anisotropy constant 1.7 MJ/m³ (298 K).", "Measured on MnAl (L1_0, P4/mmm): magnetic anisotropy constant 1.7 MJ/m³ (298 K).", "Measured on MnAl (L1_0, P4/mmm): saturation magnetisation 0.704 T.", "Measured on MnAl (L1_0, P4/mmm): saturation magnetisation 0.704 T (298 K)."], "structure": {"cell": {"a": 4.898, "b": 4.354, "c": 5.239}, "sites": [["Mn", "4c", 0.1112, 0.25, 0.1276], ["Al", "4c", 0.0973, 0.25, 0.6259]], "relaxed_in": "r²SCAN", "starting_structure": "a calculated one from the Alexandria database"}, "ground_state": {"method": "r²SCAN", "program": "dft", "energy_above_hull_meV_per_atom": 44, "magnetic_order": "ferromagnetic"}, "notes_on_the_results": {"notes": ["Spin–orbit coupling is added to the collinear state by second variation. In r²SCAN the spin moments within atomic spheres are Mn 3.24, Al −0.12 μB.", "The easiest direction is b. Spins along a cost 0.0264 meV per magnetic atom more, and along c, the hardest, 0.0309. The barrier between the first two is K = 0.151 MJ/m³, to within about 0.005 from the k-points and how they are summed.", "In meV per magnetic atom, the energy along a less that along b is made of +0.0385 from spin–orbit coupling in second variation with smearing, +0.0007 from removing the smearing and −0.0128 from the dipolar fields between the atoms (without a sample's shape). Half the change in each element's spin–orbit energy is Mn +0.0398, Al −0.0020. That splits what two elements cause together equally between them, and would add up to the first part if second order were exact.", "Orbital moments are means over a site's atoms, projected on orthogonalised (Löwdin) atomic orbitals, in second variation, and positive where parallel to the atom's spin.", "The dipolar part is summed over the spin density of the run without spin–orbit coupling. It leaves out each atom's field on itself, taking an atom to be all the points that lie nearest to it. With touching spheres as the atoms, it would be −0.0116 meV per magnetic atom, in place of −0.0128.", "In its projected form, r²SCAN sees the spin density only along the direction that is being tested, so a tilt of the spins away from that direction has no exchange field. Symmetry lets the spins cant when they lie along some of these directions. The projected form leaves out the energy of that canting, which can exceed the whole anisotropy, and reverse its sign.", "The finest k-mesh has 3,456 points. The directions' energies are summed on it by tetrahedra, which have no smearing but converge more slowly with the k-mesh. The density, the spin and orbital moments and the elements' shares have a Gaussian smearing of 0.1 eV. The PAW data and the cutoff, of 528 eV, are the defaults of the DFT code.", "The remaining notes are on the crystal's structure and ground state.", "The crystal lies 44 meV per atom above another structure of this formula, one from the Materials Project in space group P4/mmm."]}, "run_times": {"this_property": ["r²SCAN single point (8 atoms, 432 k-points, spin-polarised): 47 s on 4 vCPUs (Intel Xeon).", "NumPy and SciPy, dipolar sum over the spin density: 6 s on 4 vCPUs (Intel Xeon).", "r²SCAN single point with force-theorem magnetic anisotropy, continued from the converged state (8 atoms, 432 k-points, 3,456-point k-mesh for the non-self-consistent bands, spin-polarised): 8.0 min on 4 vCPUs (Intel Xeon).", "Together these used 35 vCPU-minutes."]}}